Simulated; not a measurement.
{"formula": "PtIrO4", "space_group": "Cmmm", "property": "relaxed structure and formation energy", "method": {"name": "r²SCAN", "program": "Our DFT code, and our DFT code for spin–orbit coupling, in r²SCAN's locally collinear form", "known_error": "On oxides and halides in our tests, it missed measured formation enthalpies by 0.07 eV per atom and volumes by 1% on average. Its competing phases and elements may have used any of our builds. Put on one zero, their energies agreed within 0.13 meV per atom in nine of ten, but about one magnetic run in fifty ended in another state."}, "notes": ["A learned potential took the relaxation's first steps, and DFT finished it. No distortion of lower symmetry was looked for, except any that an order of spins or orbitals brings, so the crystal may be unstable against one.", "The hull is built from a list of measured and predicted phases of these elements, in the same method. Most of those were relaxed by a learned potential and then loosely by DFT, which in a few left the potential's cell as it was.", "In our tests the cohesive energies of 22 transition metals missed by 0.4 eV per atom on average, and a compound carries its elements' errors in proportion.", "The states at the Fermi level are averaged over about 0.1 eV.", "A label such as O1 counts that element's sites, in the structure's order.", "The formation energy is relative to fcc Pt, fcc Ir and O₂ molecules.", "Our list of phases has no other structure of this formula, so none was compared.", "Without a U, r²SCAN can turn an insulating oxide or halide with moments into a metal.", "The magnetic orders were compared without spin–orbit coupling, which is strong on Ir, and can change which is lowest.", "r²SCAN can give a metal moments that are too large, or that the real one lacks, and can choose the wrong order."], "caution": "Some of these results are doubtful; see the notes after them.", "values": {"formation_energy_eV_per_atom": -0.758, "energy_above_hull_meV_per_atom": 29, "cohesive_energy_eV_per_atom": 4.79, "band_gap_eV": 0.0, "states_at_fermi_level_per_eV_per_atom": 0.32, "unenhanced_sommerfeld_coefficient_mJ_per_K2_per_mol_of_atoms": 0.76, "density_g_per_cm3": 11.56, "volume_Å3_per_atom": 10.8, "magnetic_order": "antiferromagnetic", "kind_of_order_is_decided_in_this_method": false, "net_moment_μB_per_formula_unit": 0.0, "formation_energy_with_spin_orbit_eV_per_atom": -0.79, "band_gap_with_spin_orbit_eV": 0.0, "states_at_fermi_level_with_spin_orbit_per_eV_per_atom": null, "dimensions_of_bonding": 3, "is_polar": false, "nearest_neighbours_Å": {"Ir–O": 1.95, "Pt–O": 1.99}, "neighbours": {"Pt": "6 O (2 at 1.99 and 4 at 2.01 Å) [PtO₆ octahedron, angles 76 to 104°]", "Ir": "6 O (2 at 1.95 and 4 at 2.00 Å) [IrO₆ octahedron, angles 75 to 105°]", "O1": "1 Ir at 1.95 Å and 2 Pt at 2.01 Å", "O2": "1 Pt at 1.99 Å and 2 Ir at 2.00 Å"}, "shortest_distances_of_other_pairs_Å": {"Pt–Pt": 3.18, "Ir–Ir": 3.18, "Pt–Ir": 3.56}, "lowest_mixture_of_other_formulas": [{"formula": "IrO2", "space_group": "P4_2/mnm", "share_of_atoms": 0.5, "formation_energy_eV_per_atom": -0.949, "structure_is_from": "the Materials Project"}, {"formula": "PtO2", "space_group": "Pnnm", "share_of_atoms": 0.5, "formation_energy_eV_per_atom": -0.625, "structure_is_from": "the Materials Project"}], "energy_above_that_mixture_meV_per_atom": 29}, "structure": {"cell": {"a": 6.379, "b": 6.394, "c": 3.179}, "sites": [["Pt", "2a", 0, 0, 0], ["Ir", "2c", 0.5, 0, 0.5], ["O", "4h", 0.1942, 0, 0.5], ["O", "4i", 0, 0.3106, 0]], "relaxed_in": "r²SCAN", "before_relaxation": {"source": "a calculated one, made by putting other elements into a structure from the Materials Project or the Crystallography Open Database and relaxing it with the learned potential PET-OMat", "space_group": "Cmmm", "cell": {"a": 6.451, "b": 6.478, "c": 3.2}, "sites": [["Pt", "2a", 0, 0, 0], ["Ir", "2c", 0.5, 0, 0.5], ["O", "4h", 0.1949, 0, 0.5], ["O", "4i", 0, 0.3109, 0]]}}, "notes_on_the_results": {"notes": ["The values with spin–orbit coupling rest on a further run, with no atom moved and the spins started along c. All the others leave it out. In our tests on six compounds, our DFT code and VASP differed by 0.01 eV per atom on average in the coupling's effect on the formation energy. The states vary steeply with energy near the Fermi level, so their average can be far from the density at that level itself.", "Through its 6 O, Pt shares edges with 2 Pt, and corners with 8 Ir. Through its 6 O, Ir shares edges with 2 Ir, and corners with 8 Pt.", "The magnetic order is undecided, since the lowest states are too close to rank with confidence.", "The run with the coupling was started afresh, and also from larger moments. The starts ended within 0.1 meV per atom of each other, and the first is given.", "With spin–orbit coupling, Ir's spin density can point many ways within each atom, and r²SCAN has no unique form for that. The run with it takes the locally collinear form, which follows the spin's direction at each point. The gap and Ir's spin can depend strongly on that choice, and on the code. The projected form, which is our DFT code's default and takes only the spin along one axis, tends to give narrower gaps, and the multicollinear form wider ones. None is known to be the most accurate. We haven't tested this form's energies or densities of states against another code.", "No value is given for the states at the Fermi level with spin–orbit coupling, since the states vary too steeply with energy there for an average to describe them."]}, "run_times": {"relaxation_and_ground_state": ["The learned potential PET-MAD, first guess at the structure, which DFT may not use (6 atoms): 9 s on 4 vCPUs (Intel Xeon).", "Our DFT code, r²SCAN single point, 13 runs: from 5 s (6 atoms, 448 k-points, light settings) to 60 s (6 atoms, 1,280 k-points, spin-polarised) on 4 vCPUs, summing to 4.3 min.", "Our DFT code, r²SCAN relaxation, 6 runs (spin-polarised): from 16 s (6 atoms, 576 k-points, 6 steps) to 78 s (12 atoms, 720 k-points, 4 steps) on 4 vCPUs, summing to 4.1 min.", "Our DFT code, r²SCAN single point with band energies (12 atoms, 720 k-points, bands at 307 k-points, spin-polarised): 3 s on one H100 GPU.", "Our DFT code, r²SCAN single point (12 atoms, 225 k-points, with the density of states on a finer mesh, spin-polarised): 33 s on 4 vCPUs (Intel Xeon).", "Our DFT code, r²SCAN+SOC single point, 2 runs (12 atoms, 225 k-points, with the density of states on a finer mesh): 15 to 26 min each on 4 vCPUs (Intel Xeon).", "Together these used 3.3 vCPU-hours and 3 s of an H100."]}}